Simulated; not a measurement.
{"formula": "Ca2Ag3AsO6", "space_group": "C2/m", "property": "relaxed structure and formation energy", "method": {"name": "r²SCAN", "program": "dft", "known_error": "On oxides and halides in our tests, it missed measured formation enthalpies by 0.07 eV per atom and volumes by 1% on average. Its competing phases and elements may have used any of our builds. Put on one zero, their energies agreed within 0.13 meV per atom in nine of ten, but about one magnetic run in fifty ended in another state."}, "notes": ["A learned potential took the relaxation's first steps, and DFT finished it. No distortion of lower symmetry was looked for, except any that an order of spins or orbitals brings, so the crystal may be unstable against one.", "The hull is built from a list of measured and predicted phases of these elements, in the same method. Most of those were relaxed by a learned potential and then loosely by DFT, which in a few left the potential's cell as it was.", "In our tests the cohesive energies of 22 transition metals missed by 0.4 eV per atom on average, and a compound carries its elements' errors in proportion.", "A label such as Ag1 counts that element's sites, in the structure's order.", "The formation energy is relative to fcc Ag, fcc Ca, black As (not its usual form) and O₂ molecules.", "Our list of phases has no other structure of this formula, so none was compared.", "r²SCAN puts Cu's and Ag's filled d levels too high, so such a compound's gap is typically 0.8 to 1.5 eV too narrow, and can close."], "structure": {"cell": {"a": 5.698, "b": 9.957, "c": 6.441, "beta": 108.19}, "sites": [["Ag", "2a", 0, 0, 0], ["Ag", "4g", 0, 0.3586, 0], ["Ca", "4h", 0, 0.1669, 0.5], ["As", "2d", 0, 0.5, 0.5], ["O", "4i", 0.1678, 0, 0.3358], ["O", "8j", 0.078, 0.3629, 0.336]], "relaxed_in": "r²SCAN", "before_relaxation": {"source": "a calculated one from the Alexandria database", "space_group": "C2/m", "cell": {"a": 5.781, "b": 10.115, "c": 6.51, "beta": 107.88}, "sites": [["Ag", "2a", 0, 0, 0], ["Ag", "4g", 0, 0.3589, 0], ["Ca", "4h", 0, 0.1668, 0.5], ["As", "2d", 0, 0.5, 0.5], ["O", "4i", 0.1667, 0, 0.3365], ["O", "8j", 0.0803, 0.362, 0.3367]]}}, "values": {"formation_energy_eV_per_atom": -1.62, "energy_above_hull_meV_per_atom": 62, "cohesive_energy_eV_per_atom": 4.34, "band_gap_eV": 1.38, "gap_is_direct": false, "least_direct_gap_eV": 1.5, "density_g_per_cm3": 5.5, "volume_Å3_per_atom": 14.47, "magnetic_order": "none", "dimensions_of_bonding": 3, "is_polar": false, "nearest_neighbours_Å": {"As–O": 1.86, "Ag–O": 2.07, "Ca–O": 2.32}, "neighbours": {"Ag1": "2 O at 2.07 Å (180° apart) and 4 Ag at 3.18 Å", "Ag2": "2 O at 2.07 Å (178° apart) and 3 Ag (1 at 2.82 and 2 at 3.18 Å)", "Ca": "6 O (2 at 2.32 and 4 at 2.33 Å)", "As": "6 O at 1.86 Å [AsO₆ octahedron, angles 86 to 94°]", "O1": "1 As at 1.86 Å, 1 Ag at 2.07 Å (As–O–Ag 131°) and 2 Ca at 2.33 Å", "O2": "1 As at 1.86 Å, 1 Ag at 2.07 Å (As–O–Ag 127°) and 2 Ca at 2.32 and 2.33 Å"}, "shortest_distances_of_other_pairs_Å": {"Ca–Ca": 3.29, "Ag–Ca": 3.58}, "lowest_mixture_of_other_formulas": [{"formula": "Ca3(AsO4)2", "space_group": "R3", "share_of_atoms": 0.542, "formation_energy_eV_per_atom": -2.496, "structure_is_from": "the Materials Project"}, {"formula": "Ag3O", "space_group": "P-31m", "share_of_atoms": 0.267, "formation_energy_eV_per_atom": -0.128, "structure_is_from": "the Materials Project"}, {"formula": "CaAgO2", "space_group": "C2/m", "share_of_atoms": 0.133, "formation_energy_eV_per_atom": -1.736, "structure_is_by_analogy": true}, {"formula": "CaAg2O4", "space_group": "I4_1/a", "share_of_atoms": 0.058, "formation_energy_eV_per_atom": -1.112, "structure_is_from": "the Materials Project"}], "energy_above_that_mixture_meV_per_atom": 62}, "notes_on_the_results": {"notes": ["Through its 6 O, Ca shares edges with 3 Ca and 3 As. Through its 6 O, As shares edges with 6 Ca. That count leaves out Ag.", "No moments survive from a start with parallel spins.", "The band gap is indirect, from the zone-boundary point k = (0, 0, 0.5) to Γ. The least direct gap lies at Γ. Here k is in the reciprocal axes of the conventional cell."]}, "run_times": {"relaxation_and_ground_state": ["The learned potential PET-MAD, first guess at the structure, which DFT may not use (12 atoms): 15 s on 4 vCPUs (AMD EPYC).", "r²SCAN single point, 2 runs (12 atoms): 15 s (4×4×4 k-mesh, spin-polarised) and 21 s (240 k-points) on 4 vCPUs (AMD EPYC).", "r²SCAN relaxation (12 atoms, 4×4×4 k-mesh, 4 steps): 11 s on 4 vCPUs (AMD EPYC).", "r²SCAN single point with band energies (12 atoms, 4×4×4 k-mesh, bands at 126 k-points): 10 s on 16 vCPUs (AMD EPYC).", "r²SCAN single point with band energies (12 atoms, 4×4×4 k-mesh, bands at 10 k-points): 12 s on 4 vCPUs (AMD EPYC).", "Together these used 7.6 vCPU-minutes."]}}